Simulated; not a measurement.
{"material": "amorphous Zn₃₃Ga₃₁Sn₂₄In₁₂ oxide", "family": "amorphous oxide semiconductors", "design": {"base": "Zn", "second": "Ga", "second_percent": 31, "third": "Sn", "third_percent": 24, "fourth": "In", "fourth_percent": 12}, "nominal_atomic_percent": {"Ga": 12.63, "In": 4.89, "O": 59.27, "Sn": 9.78, "Zn": 13.44}, "method": "One cell of this glass, which learned potentials quenched from the melt and DFT then relaxed. One cell's values scatter about the glass's. Springs kept the hot anions from pairing. So fast a quench leaves more disorder than a real glass has, and the composition may really crystallise or unmix. VASP then calculated the cells in r²SCAN+rVV10 at one k-point, without spin. A cell counts as relaxed if no force is over 0.15 eV/Å. A learned potential proposes how the ions follow a strain or a field, and directions in which it slides are pinned. That can leave one cell's modulus a fifth too high. The moduli are Voigt's averages, an upper bound. Neighbours are counted within 1.32 times the cation's usual distance to its three nearest anions, and their means are over the cations. The mean bond length averages each kind of bond's median. The formation energy is from the elements' crystals and molecules, whose runs had their own cutoff and k-meshes, with no correction. The electrons' responses are plain r²SCAN's. The spectrum is of independent electrons on a finer mesh, with the empty bands raised by HSE06's shift. Tauc's line is fitted where α is 30,000 to 200,000 per cm, and no gap is given where it ends well below the cells' lowest transitions. The index is at 633 nm, from ε∞ in a finite field, with that spectrum's dispersion.", "check_against_measurements": {"summary": "Against measurements on dense films and bulk glasses of oxides and oxynitrides, this method's mean error, and its root-mean-square error in a change, were: density 1% low and 5% (45 cases); Young's modulus 18% low and 21% (29 cases); index 1% high and 3% (34 cases); dielectric constant κ 3% low and 37% (76 cases); Tauc gap 13% low and 23% (31 cases, and 1 with no value). Over amorphous materials of all sorts, they were 1% high and 2% for 50 bond lengths, and 1% high and 13% for 53 coordination numbers. No formation energy or thermal conductivity was compared.", "properties": {"density": {"bar": "met", "least_change_taken_as_resolved": "12%"}, "Young's modulus": {"bar": "missed, with an error in a change of 21% (23% among films), against a bar of 11% and 64% for predicting no change", "least_change_taken_as_resolved": "26%"}, "refractive index": {"bar": "missed, with an error in a change of 4.1% among films, against a bar of 3.5% and 19% for predicting no change", "least_change_taken_as_resolved": "7%"}, "dielectric constant κ": {"bar": "missed, with an error in a change of 37% (45% among films), against a bar of 15% and 90% for predicting no change", "least_change_taken_as_resolved": "57%"}, "mean bond length": {"bar": "missed, with an error in a change of 2.7% among films, against a bar of 2% and 22% for predicting no change", "least_change_taken_as_resolved": "4%"}, "mean coordination number": {"bar": "missed, with an error in a change of 13% (15% among films), against a bar of 10% and 69% for predicting no change", "least_change_taken_as_resolved": "17%"}}}, "atoms_in_the_cell": {"Ga": 13, "In": 5, "O": 61, "Sn": 10, "Zn": 14}, "density_g_per_cm3": 5.721, "youngs_modulus_gpa": 93.448, "mean_coordination": 4.762, "mean_bond_length_angstrom": 1.996, "formation_energy_ev_per_atom": -1.753, "bulk_modulus_gpa": 91.55, "shear_modulus_gpa": 35.134, "failures": [], "structure_from_the_learned_potential": {"cubic_cell_side_angstrom": 11.016, "positions_angstrom": {"Ga": [[10.139, 1.983, 5.675], [2.59, 6.336, 2.617], [7.402, 6.756, 5.245], [10.245, 8.558, 0.521], [10.052, 6.199, 9.633], [8.706, 9.942, 4.79], [7.844, 4.911, 10.788], [6.671, 7.474, 10.361], [6.241, 2.3, 10.455], [3.907, 3.604, 2.958], [2.749, 10.507, 9.689], [10.065, 10.552, 9.042], [3.914, 9.633, 6.679]], "In": [[7.15, 10.156, 10.28], [9.76, 2.555, 0.457], [1.999, 2.939, 5.801], [1.064, 1.874, 8.826], [4.332, 5.758, 5.754]], "O": [[10.962, 3.799, 5.238], [9.563, 3.845, 2.255], [9.27, 9.615, 10.451], [3.679, 1.678, 5.489], [0.246, 7.202, 5.469], [5.513, 9.608, 5.826], [0.637, 2.437, 1.484], [4.973, 3.514, 9.904], [9.778, 4.5, 10.403], [5.095, 4.27, 4.196], [2.264, 5.027, 6.376], [7.266, 5.522, 1.533], [4.184, 5.77, 8.101], [3.834, 10.914, 8.044], [1.572, 8.364, 3.375], [8.379, 6.721, 10.296], [8.219, 10.818, 8.592], [1.906, 0.229, 2.744], [6.014, 8.666, 9.152], [9.532, 7.681, 2.029], [6.123, 1.171, 6.138], [2.881, 2.755, 7.873], [10.708, 1.723, 3.911], [2.46, 5.394, 10.193], [4.097, 2.118, 1.899], [7.619, 3.093, 0.384], [0.672, 1.439, 6.619], [2.832, 7.555, 1.225], [3.57, 7.822, 6.707], [2.544, 1.366, 10.202], [6.216, 1.48, 8.76], [10.302, 9.67, 7.372], [6.47, 7.447, 3.723], [8.93, 2.694, 6.951], [3.535, 4.955, 1.791], [0.143, 7.349, 10.509], [3.445, 6.772, 4.19], [6.392, 0.692, 0.519], [7.116, 2.491, 3.46], [10.276, 9.711, 3.838], [8.878, 0.482, 5.712], [4.226, 10.109, 3.023], [8.426, 5.517, 4.374], [5.29, 3.572, 6.887], [9.281, 0.758, 1.546], [7.35, 10.316, 3.508], [2.369, 9.993, 5.661], [2.842, 8.658, 9.357], [2.227, 3.371, 3.752], [10.126, 6.24, 7.799], [0.561, 3.915, 8.277], [10.092, 1.634, 9.558], [6.787, 8.619, 0.79], [3.478, 10.309, 0.44], [8.525, 8.226, 5.498], [0.984, 10.736, 8.902], [7.687, 4.267, 8.945], [0.766, 5.763, 2.948], [0.488, 9.777, 1.18], [6.297, 6.114, 6.55], [5.853, 5.859, 10.224]], "Sn": [[10.895, 0.223, 2.586], [10.774, 7.563, 3.568], [4.589, 1.707, 7.446], [5.731, 9.247, 3.958], [5.921, 4.793, 8.345], [7.713, 1.134, 7.278], [2.45, 4.697, 8.379], [0.317, 3.683, 3.162], [2.431, 9.406, 1.871], [7.77, 4.285, 2.978]], "Zn": [[2.39, 1.828, 1.008], [7.58, 7.392, 2.061], [2.194, 7.912, 5.272], [2.082, 7.298, 10.441], [2.992, 0.319, 4.337], [4.339, 7.761, 8.553], [4.228, 4.954, 0.02], [9.923, 7.92, 6.905], [0.925, 10.446, 6.843], [0.133, 5.361, 6.363], [7.558, 0.948, 2.363], [4.728, 0.352, 1.449], [5.844, 2.702, 5.007], [9.56, 3.579, 8.57]]}}, "structure_relaxed_by_dft": {"cubic_cell_side_angstrom": 10.978, "positions_angstrom": {"Ga": [[10.094, 1.998, 5.635], [2.573, 6.333, 2.607], [7.39, 6.718, 5.258], [10.187, 8.524, 0.517], [10.031, 6.162, 9.617], [8.665, 9.91, 4.781], [7.816, 4.893, 10.784], [6.641, 7.445, 10.34], [6.196, 2.286, 10.452], [3.927, 3.612, 2.946], [2.739, 10.464, 9.654], [10.014, 10.538, 9.002], [3.928, 9.599, 6.65]], "In": [[7.115, 10.12, 10.229], [9.732, 2.552, 0.457], [1.984, 2.93, 5.771], [1.05, 1.867, 8.807], [4.321, 5.752, 5.737]], "O": [[10.914, 3.794, 5.204], [9.501, 3.812, 2.28], [9.214, 9.594, 10.416], [3.678, 1.687, 5.458], [0.26, 7.19, 5.466], [5.535, 9.552, 5.803], [0.661, 2.512, 1.439], [4.931, 3.489, 9.856], [9.752, 4.476, 10.398], [5.146, 4.287, 4.165], [2.258, 5.015, 6.343], [7.217, 5.486, 1.558], [4.161, 5.745, 8.092], [3.824, 10.878, 8.018], [1.56, 8.327, 3.341], [8.365, 6.716, 10.302], [8.163, 10.752, 8.526], [1.919, 0.258, 2.693], [6.006, 8.627, 9.092], [9.478, 7.659, 2.035], [6.082, 1.139, 6.131], [2.861, 2.745, 7.855], [10.728, 1.711, 3.888], [2.412, 5.351, 10.168], [4.141, 2.123, 1.884], [7.583, 3.072, 0.408], [0.659, 1.447, 6.602], [2.855, 7.536, 1.205], [3.578, 7.783, 6.679], [2.527, 1.358, 10.183], [6.197, 1.483, 8.744], [10.249, 9.671, 7.31], [6.438, 7.375, 3.726], [8.871, 2.717, 6.909], [3.511, 4.947, 1.775], [0.153, 7.329, 10.475], [3.463, 6.771, 4.166], [6.383, 0.671, 0.529], [7.091, 2.437, 3.471], [10.244, 9.681, 3.829], [8.831, 0.509, 5.668], [4.197, 10.06, 3.016], [8.42, 5.474, 4.392], [5.264, 3.562, 6.858], [9.268, 0.755, 1.531], [7.314, 10.248, 3.477], [2.374, 9.966, 5.629], [2.818, 8.616, 9.291], [2.239, 3.38, 3.733], [10.074, 6.209, 7.778], [0.54, 3.903, 8.244], [10.03, 1.611, 9.512], [6.713, 8.604, 0.807], [3.505, 10.246, 0.414], [8.528, 8.18, 5.465], [0.978, 10.693, 8.868], [7.672, 4.263, 8.927], [0.746, 5.755, 2.928], [0.493, 9.743, 1.156], [6.278, 6.099, 6.575], [5.834, 5.821, 10.204]], "Sn": [[10.865, 0.207, 2.573], [10.715, 7.542, 3.575], [4.571, 1.71, 7.439], [5.698, 9.174, 3.929], [5.908, 4.777, 8.316], [7.683, 1.143, 7.249], [2.431, 4.68, 8.344], [0.323, 3.689, 3.131], [2.43, 9.377, 1.847], [7.707, 4.251, 3.01]], "Zn": [[2.403, 1.847, 1.025], [7.533, 7.361, 2.055], [2.189, 7.898, 5.254], [2.086, 7.264, 10.403], [2.988, 0.333, 4.303], [4.337, 7.721, 8.534], [4.195, 4.926, 0.016], [9.91, 7.902, 6.912], [0.932, 10.427, 6.807], [0.115, 5.346, 6.331], [7.532, 0.923, 2.338], [4.721, 0.333, 1.453], [5.792, 2.654, 4.978], [9.521, 3.591, 8.52]]}}, "run_times": ["melt and quench on the learned potential PET-MAD-S 1.6 (with VASP's single points, to correct its pressure), 6 runs (101 to 103 atoms): 3,143 to 4,216 s each on 16 vCPUs (AMD EPYC).", "r²SCAN+rVV10 relaxation in VASP, 6 runs (101 to 103 atoms): 890 to 3,270 s each on 16 vCPUs (AMD EPYC, Intel Xeon).", "r²SCAN response to a field in VASP, 4 runs (101 to 103 atoms): 2,027 to 2,930 s each on 16 vCPUs (AMD EPYC, Intel Xeon).", "r²SCAN+rVV10 force constants in VASP, 4 runs (101 to 103 atoms): 1,733 to 2,186 s each on 16 vCPUs (AMD EPYC, Intel Xeon).", "r²SCAN+rVV10 elastic constants in VASP, 6 runs (101 to 103 atoms): 3,052 to 5,145 s each on 16 vCPUs (AMD EPYC).", "HSE06 levels in VASP, 4 runs (101 to 103 atoms): 231 to 431 s each on 16 vCPUs (AMD EPYC, Intel Xeon).", "r²SCAN optical spectrum in VASP, 4 runs (101 to 103 atoms): 1,387 to 2,901 s each on 16 vCPUs (AMD EPYC, Intel Xeon)."]}